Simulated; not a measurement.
{"formula": "Zr2Cu5Al", "space_group": "Pbam", "property": "Bader charges", "method": {"name": "r²SCAN, with Bader's analysis of the density", "program": "our DFT code", "known_error": "In our tests on over 100 crystals, our DFT code's and VASP's mean charges of an element differed by 0.01 e in the median, and by about 0.3 e at most, in perchlorates, where our DFT code's match a calculation with all the electrons."}, "notes": ["Sites are numbered by element in the order of the structure's list, and are given only where an element's atoms differ by 0.05 e or more.", "A Bader charge is not an oxidation state: in a salt it's usually smaller, and in an alloy it also counts how the atoms share the space.", "Our own script averages the atoms' charges, and gives any maximum of the density on a bond between two like atoms of a non-metal or metalloid to those atoms.", "Electrons between the atoms, as in an electride, count as an atom's unless the density has a maximum there."], "values": {"mean_charges_e": {"Zr": 1.5, "Cu": -0.9, "Al": 1.52}, "charges_of_unlike_sites_e": {"Cu1": -0.91, "Cu2": -1.01, "Cu3": -0.79}, "mean_basin_volumes_Å3": {"Zr": 14.9, "Cu": 16.0, "Al": 7.9}}, "structure": {"cell": {"a": 4.788, "b": 12.207, "c": 4.031}, "sites": [["Zr", "4g", 0.2431, 0.1616, 0], ["Cu", "2b", 0, 0, 0.5], ["Cu", "4g", 0.248, 0.4357, 0], ["Cu", "4h", 0.2444, 0.3102, 0.5], ["Al", "2d", 0, 0.5, 0.5]], "relaxed_in": "r²SCAN", "starting_structure": "a calculated one from the Alexandria database"}, "ground_state": {"method": "r²SCAN", "program": "our DFT code", "energy_above_hull_meV_per_atom": 60, "magnetic_order": "none"}, "run_times": {"this_property": ["Our DFT code, r²SCAN single point with Bader charges (16 atoms, 378 k-points): 32 s on 16 vCPUs (Intel Xeon)."]}}